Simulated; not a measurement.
{"formula": "C3H12N12O2", "space_group": "P-1", "property": "orbital make-up of the electronic states", "method": {"name": "r²SCAN+rVV10, with Löwdin's projections of the states", "program": "our DFT code", "known_error": "In our tests on 61 crystals, our DFT code and VASP agreed within 0.05 eV on a centre and 1 point on a share nine times in ten, but another choice of orbitals often changes a share by 10 to 60% of itself, and typically moves a centre by 0.1 eV, or by 0.3 for an early metal's d and 0.7 for a metal's p."}, "notes": ["Our DFT code projects the states on free atoms' orbitals, made orthogonal by Löwdin's method, and our own script averages over energy, so counts and shares are approximate.", "A shell's centre is the mean energy of the middle 80% of its filled states, over all its element's atoms, and its marks are the means around their 10% and 90% points. Its count includes its share of the bonds, so a formally empty shell has one too.", "What a shell has below the lowest energy that is counted, as in the 2s bands of N, O and F, is left out, so its count can be short.", "Energies are from the valence-band top, and states are counted down to −12 eV. A shell may have gaps between its marks, so its centre is a mean and needn't be a level. Weight in a distant band can pull a mark far out, and the centre too.", "The shares of the highest filled and the lowest empty state are means over any states that are degenerate with them. Those within 0.3 eV can differ, since a flatter band nearby can outweigh that state.", "The rest of the states lies in shells that aren't named, such as most elements' outer s, or in no orbital, as between the atoms.", "The remaining notes are on the crystal's structure and ground state.", "In a crystal of molecules, the gap in r²SCAN+rVV10 was typically 35 to 45% narrower than by G₀W₀ in our tests."], "values": {"filled_shells": {"C 2p": {"electrons_per_atom": 2.3, "centre_eV": -5.8, "lower_mark_eV": -9.6, "upper_mark_eV": -2.7}, "H 1s": {"electrons_per_atom": 0.5, "centre_eV": -6.55, "lower_mark_eV": -9.7, "upper_mark_eV": -2.3}, "O 2p": {"electrons_per_atom": 4.5, "centre_eV": -2.95, "lower_mark_eV": -8.1, "upper_mark_eV": -0.4}, "N 2p": {"electrons_per_atom": 3.3, "centre_eV": -4.66, "lower_mark_eV": -9.1, "upper_mark_eV": -0.5}}, "shares_within_0.3_eV_of_the_valence_band_top_percent": {"N 2p": 76, "O 2p": 15, "H 1s": 3, "C 2p": 3, "the rest": 3}, "shares_within_0.3_eV_of_the_conduction_band_bottom_percent": {"N 2p": 60, "O 2p": 28, "C 2p": 6, "H 1s": 2, "the rest": 4}, "shares_of_the_highest_filled_state_percent": {"N 2p": 74, "O 2p": 17, "C 2p": 5, "H 1s": 2, "the rest": 2}, "shares_of_the_lowest_empty_state_percent": {"N 2p": 58, "O 2p": 28, "C 2p": 6, "H 1s": 4, "the rest": 5}}, "structure": {"cell": {"a": 6.644, "b": 7.54, "c": 10.806, "alpha": 97.2, "beta": 104.71, "gamma": 104.07}, "sites": [["C", "2i", 0.0769, 0.2899, 0.4981], ["C", "2i", 0.2403, 0.1983, 0.9909], ["C", "2i", 0.2783, 0.6709, 0.0456], ["H", "2i", 0.0062, 0.2605, 0.2225], ["H", "2i", 0.1009, 0.3838, 0.6853], ["H", "2i", 0.102, 0.1342, 1.0229], ["H", "2i", 0.1709, 0.1237, 0.2487], ["H", "2i", 0.1876, 0.9217, 0.6125], ["H", "2i", 0.266, 0.9474, 0.4066], ["H", "2i", 0.2211, 0.1278, 0.8926], ["H", "2i", 0.3226, 0.3901, 0.4238], ["H", "2i", 0.3716, 0.7941, 0.473], ["H", "2i", 0.3893, 0.1944, 0.0596], ["H", "2i", 0.3921, 0.6525, 0.6796], ["H", "2i", 0.4716, 0.4697, 0.7158], ["O", "2i", 0.4229, 0.1678, 0.7249], ["O", "2i", 0.4508, 0.0727, 0.2778], ["N", "2i", 0.0649, 0.1787, 0.2828], ["N", "2i", 0.119, 0.8291, 0.5258], ["N", "2i", 0.158, 0.4444, 0.881], ["N", "2i", 0.1647, 0.4127, 0.6111], ["N", "2i", 0.1818, 0.2871, 0.4079], ["N", "2i", 0.1765, 0.622, 0.9148], ["N", "2i", 0.2291, 0.8206, 0.4318], ["N", "2i", 0.246, 0.3905, 0.9873], ["N", "2i", 0.3024, 0.8481, 0.1062], ["N", "2i", 0.3239, 0.5248, 0.0935], ["N", "2i", 0.3835, 0.5189, 0.6428], ["N", "2i", 0.4455, 0.9132, 0.2206]], "relaxed_in": "r²SCAN+rVV10", "starting_structure": "a measured one from the Crystallography Open Database"}, "ground_state": {"method": "r²SCAN+rVV10", "program": "our DFT code", "energy_above_hull_meV_per_atom": 370, "magnetic_order": "none"}, "notes_on_the_results": {"notes": ["The remaining notes are on the crystal's structure and ground state.", "Its volume ends 5% smaller than in the measured structure from which it began. The calculation leaves out thermal and zero-point expansion."]}, "run_times": {"this_property": ["Our DFT code, r²SCAN+rVV10 single point with density of states (58 atoms, 48 k-points, 432-point k-mesh for the density of states): 2.2 min on 16 vCPUs (AMD EPYC)."]}}